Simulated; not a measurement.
{"formula": "Cu2GeSe3", "space_group": "Imm2", "property": "dilute substitutional solute", "of": {"solute": "Rh"}, "method": {"name": "r²SCAN supercell, relaxed in a fixed cell and corrected for its strain", "program": "dft", "known_error": "In pure non-magnetic metals, plain r²SCAN missed 22 measured heats of solution by 0.13 eV on average and up to 0.5, 32 changes of volume by 0.6 Å³ and up to 3.8, with transition metals' the worst, and 18 bindings with a vacancy by 0.07 eV and up to 0.2, and all three heats at saturation were 0.3 to 0.7 eV too high; no compound was checked."}, "notes": ["One atom of Rh took the place of one of Ge or Cu or Se in a supercell of 48 atoms that repeats every 9.7 Å, and the atoms were relaxed in the fixed cell. Each of four unlike sites was calculated.", "An element's sites are numbered in the order in which the structure lists them.", "The remaining notes are on the crystal's structure and ground state.", "r²SCAN puts Cu's and Ag's filled d levels too high, so such a compound's gap is typically 0.6 to 1.1 eV too narrow, and can close."], "structure": {"cell": {"a": 3.986, "b": 11.727, "c": 5.537}, "sites": [["Cu", "4d", 0, 0.3327, 0], ["Ge", "2a", 0, 0, 0.0293], ["Se", "2b", 0, 0.5, 0.255], ["Se", "4d", 0, 0.1699, 0.2629]], "relaxed_in": "r²SCAN", "starting_structure": "a calculated one from the Materials Project"}, "values": {"replaces": "Ge", "heat_of_solution_from_its_element_eV": 0.34, "chemical_potential_of_the_replaced_atom_for_that_heat_from_its_element_eV": 0.0, "heat_of_solution_at_saturation_eV": 1.83, "change_of_volume_Å3_per_solute_atom": -6.9}, "ground_state": {"method": "r²SCAN", "program": "dft", "energy_above_hull_meV_per_atom": 12, "magnetic_order": "none"}, "notes_on_the_results": {"notes": ["Its heat of solution on Ge is 0.34 eV, counted from fcc Rh (space group Fm-3m). That is for the growth of the host that favours the solute most, with a chemical potential, counted from the element at 0 K, of 0.00 eV for Ge, in equilibrium with elemental Ge. The heat would be 0.84 eV on Cu, 1.22 eV on Se1 and 2.63 eV on Se2, in the growth that favours each. At saturation the heat on Ge is 1.83 eV, with chemical potentials, counted from the elements at 0 K, of −1.49 eV for Rh and 0.00 eV for Ge, in equilibrium with elemental Ge, solid GeSe₂ from the Materials Project and solid Rh₂Ge₃Se₃ from the Materials Project. The higher the heat at saturation, the less dissolves.", "With the Rh on Ge, relaxing moves the nearest atoms: 4 Se by between 0.11 Å inwards and 0.01 Å outwards. The Rh ends 0.19 Å off the site, and as nearest neighbours has 4 Se at 2.38 to 2.41 Å. By the cell's stress and the host's bulk modulus, each atom of Rh would shrink the crystal by 6.9 Å³, or 32% of a mean atom's volume. The Rh has next to no moment.", "On Cu the Rh would change the volume by +5.5 Å³, has a moment of 1.01 μB, and has 4 Se at 2.42 to 2.45 Å. On Se1 it would change the volume by −9.7 Å³, has next to no moment, and has 2 Ge at 2.32 Å and 2 Cu at 2.55 Å. On Se2 it would change the volume by −9.6 Å³, ends 0.71 Å off the site, has a moment of 0.52 μB, and has 1 Ge at 2.30 Å and 3 Cu at 2.50 Å.", "No site between the atoms was calculated. Each cell was relaxed again after the Rh had been pushed 0.3 Å off its place, so that no symmetry could hold it. That gained no more than 0.02 eV. A lower form may still have been missed. Zero-point motion and the entropy of vibrations are left out."]}, "run_times": {"this_property": ["Choice of a supercell: 2 s on 16 vCPUs (Intel Xeon).", "r²SCAN single point (6 atoms, 1,152 k-points): 34 s on 16 vCPUs (AMD EPYC).", "r²SCAN single point, 10 runs: from 32 s (6 atoms, 1,152 k-points) to 5.9 min (48 atoms, 144 k-points, spin-polarised) on 16 vCPUs (AMD EPYC), summing to 21 min.", "r²SCAN relaxation in a fixed cell, 14 runs (48 atoms, 16 k-points): from 36 s (5 steps) to 5.6 min (spin-polarised, 9 steps) on 16 vCPUs (AMD EPYC), summing to 22 min.", "Together these used 12 vCPU-hours.", "Its runs, timed or not, include those on the perfect crystal, but not any shared ones behind its elements' energies and its competing phases."]}}